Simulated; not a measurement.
{"formula": "Ti2InC", "space_group": "P6_3/mmc", "property": "the optical frequencies, with the atoms that move in each", "method": {"name": "lattice dynamics at Γ, starting from the crystal as relaxed in vdW-DF3-opt2", "program": "VASP 6.6.1", "run_in": "vdW-DF3-opt2", "as_run": ["VASP calculated the vibrations at Γ from displacements in vdW-DF3-opt2, for the relaxed crystal."], "in_general": "The harmonic frequencies at the zone centre of the primitive cell are calculated in the ground state's own method and magnetic order, for a metal or an insulator. They leave out the longitudinal shift, anharmonicity and the rest of the zone, so they can't show that a crystal is stable. Against 15 or more crystals' measurements, r²SCAN's and HSE06's highest frequency was typically 2 or 3% off, more if soft. Our DFT code gives the force constants, or VASP the forces on displaced atoms, from which our own scripts take them. The scripts impose the crystal's symmetry and the acoustic sum rule, and find the modes."}, "notes": ["VASP calculated the vibrations at Γ from displacements in vdW-DF3-opt2, for the relaxed crystal."], "values": {"lowest_optical_vibration_at_Γ_in_cm⁻¹": 67, "highest_vibration_at_Γ_without_the_longitudinal_shift_in_cm⁻¹": 638}, "structure": {"cell": {"a": 3.124, "c": 14.06}, "sites": [["Ti", "4f", "1/3", "2/3", 0.5788], ["In", "2c", "1/3", "2/3", 0.25], ["C", "2a", 0, 0, 0]], "relaxed_in": "vdW-DF3-opt2", "starting_structure": "a calculated one from the Materials Project"}, "notes_on_the_results": {"notes": ["Optical vibrations at Γ in cm⁻¹, each with the element that has the largest share of its kinetic energy: 67 (×2, 100% In), 85 (×2, 89% Ti), 98 (×2, 48% In), 127 (98% In), 146 (89% Ti), 197 (48% In), 262 (×2, 100% Ti), 265 (×2, 100% Ti), 367 (100% Ti), 375 (98% Ti), 584 (89% C), 592 (89% C), 637 (×2, 89% C), 638 (×2, 89% C).", "Each element's frequency in cm⁻¹, if one of its atoms moved in every primitive cell, all in step, with the other atoms held, as a root mean square over sites and directions: Ti 267, In 97 and C 588. That leaves out the forces between an atom and its own copies, the nearest 3.1 Å away, so an atom that moved alone could be far faster. The root mean square of all the frequencies at Γ, with the three acoustic ones as zero, is 353 cm⁻¹."]}, "run_times": {"this_calculation": ["VASP, vdW-DF3-opt2 forces in one displaced cell for Γ phonons, 5 runs (8 atoms, 1,024 k-points): 5.2 to 13 min each on 16 vCPUs, summing to 43 min."]}}